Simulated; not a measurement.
{"formula": "BaIr2Zn", "space_group": "R-3m", "property": "Bader charges", "method": {"name": "r²SCAN, with Bader's analysis of the density", "program": "our DFT code", "known_error": "In our tests on over 100 crystals, our DFT code's and VASP's mean charges of an element differed by 0.01 e in the median, and by about 0.3 e at most, in perchlorates, where our DFT code's match a calculation with all the electrons."}, "notes": ["A Bader charge is not an oxidation state: in a salt it's usually smaller, and in an alloy it also counts how the atoms share the space.", "Our own script averages the atoms' charges, and gives any maximum of the density on a bond between two like atoms of a non-metal or metalloid to those atoms.", "Electrons between the atoms, as in an electride, count as an atom's unless the density has a maximum there.", "The values leave out spin–orbit coupling."], "caution": "The crystal's structure or ground state is in some doubt; see the notes after the results.", "values": {"mean_charges_e": {"Ba": 1.3, "Ir": -0.79, "Zn": 0.29}, "mean_basin_volumes_Å3": {"Ba": 29.7, "Ir": 25.2, "Zn": 16.3}}, "structure": {"cell": {"a": 4.447, "c": 16.882}, "sites": [["Ba", "3a", 0, 0, 0], ["Ir", "6c", 0, 0, 0.1753], ["Zn", "3b", 0, 0, 0.5]], "relaxed_in": "r²SCAN", "starting_structure": "a calculated one from the Alexandria database"}, "ground_state": {"method": "r²SCAN", "program": "our DFT code", "energy_above_hull_meV_per_atom": 37, "magnetic_order": "none"}, "notes_on_the_results": {"notes": ["The remaining notes are on the crystal's structure and ground state.", "Another structure of this formula, one from Alexandria in space group R3m, lies 9 meV per atom below the crystal."]}, "run_times": {"this_property": ["Our DFT code, r²SCAN single point with Bader charges (4 atoms, 2,560 k-points): 23 s on 4 vCPUs (AMD EPYC)."]}}